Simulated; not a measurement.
{"formula": "La4YBi5", "space_group": "I4/m", "property": "relaxed structure and formation energy", "method": {"name": "r²SCAN+rVV10", "program": "dft"}, "notes": ["A learned potential took the relaxation's first steps, and DFT finished it. No distortion of lower symmetry was looked for, except any that an order of spins or orbitals brings, so the crystal may be unstable against one.", "The values with spin–orbit coupling rest on a further run, with no atom moved. All the others leave it out.", "The hull is built from a list of measured and predicted phases of these elements, in the same method. Most of those were relaxed by a learned potential and then loosely by DFT, which in a few left the potential's cell as it was.", "In our tests the cohesive energies of 22 transition metals missed by 0.4 eV per atom on average, and a compound carries its elements' errors in proportion.", "Without spin–orbit coupling, which lowers free atoms of Tl, Pb, Bi and Po, the cohesive energy is too high.", "The states at the Fermi level are averaged over about 0.1 eV.", "A label such as Bi1 counts that element's sites, in the structure's order.", "The formation energy is relative to double hcp La, hcp Y (ferromagnetic in r²SCAN+rVV10, unlike the real metal; the moments lower that metal by about 40 meV per Y atom) and rhombohedral Bi.", "Our list of phases has no other structure of this formula, so none was compared."], "values": {"formation_energy_eV_per_atom": -1.261, "energy_above_hull_meV_per_atom": 11, "cohesive_energy_eV_per_atom": 4.66, "band_gap_eV": 0.0, "states_at_fermi_level_per_eV_per_atom": 0.09, "unenhanced_sommerfeld_coefficient_mJ_per_K2_per_mol_of_atoms": 0.21, "density_g_per_cm3": 7.94, "volume_Å3_per_atom": 35.33, "magnetic_order": "none", "formation_energy_with_spin_orbit_eV_per_atom": -1.251, "band_gap_with_spin_orbit_eV": 0.0, "states_at_fermi_level_with_spin_orbit_per_eV_per_atom": 0.17, "dimensions_of_bonding": 3, "is_polar": false, "nearest_neighbours_Å": {"Y–Bi": 3.21, "La–Bi": 3.27}, "neighbours": {"La": "6 Bi at 3.27 to 3.33 Å [octahedron]", "Y": "6 Bi (4 at 3.21 and 2 at 3.29 Å) [octahedron]", "Bi1": "4 La at 3.27 Å and 2 Y at 3.29 Å", "Bi2": "1 Y at 3.21 Å and 5 La (3 at 3.29, 1 at 3.30 and 1 at 3.33 Å)"}, "lowest_mixture_of_other_formulas": [{"formula": "LaBi", "space_group": "Fm-3m", "share_of_atoms": 0.8, "formation_energy_eV_per_atom": -1.305, "structure_is_from": "the Materials Project"}, {"formula": "YBi", "space_group": "Fm-3m", "share_of_atoms": 0.2, "formation_energy_eV_per_atom": -1.141, "structure_is_from": "the Materials Project"}], "energy_above_that_mixture_meV_per_atom": 11}, "structure": {"cell": {"a": 10.371, "c": 6.57}, "sites": [["La", "8h", 0.1999, 0.4025, 0], ["Y", "2a", 0, 0, 0], ["Bi", "2b", 0, 0, 0.5], ["Bi", "8h", 0.0983, 0.7067, 0]], "relaxed_in": "r²SCAN+rVV10", "before_relaxation": {"source": "a calculated one from the Alexandria database", "space_group": "I4/m", "cell": {"a": 10.423, "c": 6.603}, "sites": [["La", "8h", 0.1999, 0.4024, 0], ["Y", "2a", 0, 0, 0], ["Bi", "2b", 0, 0, 0.5], ["Bi", "8h", 0.0985, 0.7064, 0]]}}, "notes_on_the_results": {"notes": ["The relaxed crystal is itself among the listed phases, one from Alexandria.", "No lower state came from starting with parallel spins.", "It has no gap, as the valence and conduction bands overlap, by at least 0.33 eV.", "With spin–orbit coupling it has no gap, as the valence and conduction bands overlap by at least 0.69 eV. Without it there is none, as they overlap by at least 0.33 eV. The two overlaps come from different k-points, so a change in them needn't all be the coupling's."], "on_the_method": {"known_error": "On compounds with a large volume per atom in our tests, it missed measured formation enthalpies by 0.06 eV per atom and volumes by 1.7% on average. Its competing phases and elements may have used any of our builds. Put on one zero, their energies agreed within 0.13 meV per atom in nine of ten, but about one magnetic run in fifty ended in another state."}}, "run_times": {"relaxation_and_ground_state": ["The learned potential PET-MAD, first guess at the structure, which DFT may not use (10 atoms): 11 s on 4 vCPUs (AMD EPYC).", "r²SCAN+rVV10 single point, 2 runs (10 atoms): 10 s (96 k-points, light settings) and 17 s (32 k-points, spin-polarised) on 4 vCPUs (AMD EPYC).", "r²SCAN+rVV10 single point, 2 runs (10 atoms, 96 k-points, spin-polarised, light settings): 7 to 10 s each on 16 vCPUs (AMD EPYC).", "r²SCAN+rVV10 relaxation, 2 runs (10 atoms): 8 s (256 k-points, 2 steps) and 11 s (108 k-points, 5 steps) on 16 vCPUs (AMD EPYC).", "r²SCAN+rVV10 single point with band energies, 2 runs (10 atoms, 160 k-points): 8 s (bands at 12 k-points) and 15 s (bands at 107 k-points) on 16 vCPUs (AMD EPYC).", "r²SCAN+rVV10 single point with density of states (10 atoms, 81 k-points, 648-point k-mesh for the density of states): 15 s on 16 vCPUs (AMD EPYC).", "r²SCAN+rVV10+SOC single point with density of states (10 atoms, 81 k-points, 648-point k-mesh for the density of states): 30 s on 16 vCPUs (AMD EPYC).", "r²SCAN+rVV10+SOC single point with band energies (10 atoms, 81 k-points, bands at 9 k-points): 16 s on 16 vCPUs (AMD EPYC).", "Together these used 35 vCPU-minutes."]}}